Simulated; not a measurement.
{"formula": "LaTe3", "space_group": "Cmcm", "property": "relaxed structure and ground state", "method": {"name": "PBE", "program": "dft", "in_general": "The crystal is relaxed with density functional theory in a plane-wave PAW code, using PBE, a GGA functional, with spin. DFT starts from a learned potential's guess (PET-MAD or PET-OMat) where that lies near the starting structure, and from the starting structure too where the guess goes far. A few collinear magnetic orders are tried wherever a moment survives, and the relaxation keeps the starting symmetry unless such an order lowers it. All this is at 0 K, for perfectly ordered crystals, without zero-point energy, spin–orbit coupling, a Hubbard U or long-range dispersion forces."}, "values": {"volume_Å3_per_atom": 34.47, "density_g_per_cm3": 6.28, "formation_energy_eV_per_atom": -1.073, "band_gap_eV": 0.0, "magnetic_order": "none"}, "structure": {"cell": {"a": 4.439, "b": 28.028, "c": 4.432}, "sites": [["La", "4c", 0, 0.1731, 0.25], ["Te", "4c", 0, 0.2936, 0.25], ["Te", "4c", 0, 0.5797, 0.25], ["Te", "4c", 0, 0.9207, 0.25]], "relaxed_in": "PBE", "starting_structure": "a calculated one from the Materials Project", "before_relaxation": {"space_group": "Cmcm", "cell": {"a": 4.428, "b": 27.172, "c": 4.431}, "sites": [["La", "4c", 0, 0.1705, 0.25], ["Te", "4c", 0, 0.295, 0.25], ["Te", "4c", 0, 0.5734, 0.25], ["Te", "4c", 0, 0.9265, 0.25]]}}, "notes_on_the_results": {"notes": ["Relaxed LaTe₃: space group Cmcm, 8 atoms in the primitive cell, 34.47 Å³ per atom, 6.28 g/cm³", "Neighbours: La has 9 Te at 3.27 to 3.44 Å. Te1 has 5 La (4 at 3.27 and 1 at 3.38 Å). Te2 has 4 Te at 3.14 Å and 2 La at 3.43 Å. Te3 has 4 Te at 3.14 Å and 2 La at 3.44 Å.", "The strongest bonds, judged by their lengths, form layers, and the shortest contact between those is Te–Te at 4.97 Å.", "Formation energy: −1.073 eV per atom, from double hcp La (space group P6_3/mmc) and trigonal Te (space group P3_121).", "Magnetism: no moments. No lower state came from starting with parallel spins.", "Band gap (PBE): none, so it is a metal. The density of states at the Fermi level, averaged over about 0.1 eV, is 0.22 per eV per atom."]}, "run_times": {"this_calculation": ["PBE single point, 4 runs (8 atoms): from 6 s (120 k-points, light settings) to 11 s (120 k-points, spin-polarised, light settings) on 4 vCPUs (AMD EPYC), summing to 34 s.", "PBE relaxation (8 atoms, 144 k-points, 9 steps): 42 s on 4 vCPUs (AMD EPYC).", "PBE relaxation (8 atoms, 432 k-points, 7 steps): 20 s on 16 vCPUs (Intel Xeon).", "PBE single point with band energies (8 atoms, 168 k-points, bands at 166 k-points): 10 s on 16 vCPUs (Intel Xeon).", "Together these used 13 vCPU-minutes."]}}